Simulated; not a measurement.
{"material": "amorphous Ti₀.₇Si₀.₃O₂ on monolayer MoS₂", "family": "amorphous insulators on monolayer channels", "design": {"channel": "MoS2", "host": "Ti", "guest": "Si", "share": 0.3, "nitrogen": 0}, "what": "one periodic stack of amorphous Ti₀.₇Si₀.₃O₂ and monolayer MoS₂, with two interfaces", "formula": "Mo12Ti28H8O84S24Si12", "method": "A stack is periodic, with one perfect trigonal prismatic sheet of 12 formula units between the two faces of a film of the insulator. The film was melted and quenched alone by the learned potential PET-MAD, with every mass set to 25 u, and four hydrogens on each face, which extra anions balance (two H₂O in an oxide). Restraints kept it within 21 Å, the anions apart, and each hydrogen on an anion near its face. That potential, with D3's dispersion, laid the sheet on the film and set the stack's height. Then r²SCAN+rVV10 relaxed its atoms for up to about eight steps at Γ, and r²SCAN at one other k-point lined up the sheet and the film's middle by the potentials at their atoms. The insulator's edges are medians over 6 cells of the glass alone, which PET-MAD quenched and r²SCAN relaxed. They are from PBE0 with 1/ε∞ of exact exchange, in one snapshot of PET-MAD's zero-point and 300 K vibrations. The sheet is cut from the 2H crystal, as r²SCAN+rVV10 relaxes that. Its edges are the free sheet's in HSE06, each moved as spin–orbit coupling moves r²SCAN's. The code is our DFT code, but for the crystal, the spin–orbit shifts and the glass's ε∞, which are VASP's.", "check_against_measurements": {"summary": "This method failed its check, against 20 barriers for holes by photoemission on MoS₂ and WS₂ of one or more layers. A change of insulator was 1.31 eV off (root mean square), where 0.5 was allowed and predicting no change gives 1.28. The values were 1.0 eV off, and the worst, one each of TiO₂ and ZnO, 2.5 eV. Three changes of channel on silica were 0.95 eV off, against 0.57. Six conduction edges by internal photoemission were from 0.4 eV too low to 1.4 eV too high. These figures are from before hydrogen was tethered to the anions in the melt. The channel's gap, which the barrier for electrons subtracts, is unchecked, as are the density, the permittivity and the bonds.", "properties": {}}, "caveats": ["The barriers rest on the dipoles of the film's faces, which the potential and the assumed amount of hydrogen set, and the standard errors leave that out. The potential feels no long-range field, and nothing keeps a film unpolarised. So a stack's barriers are for the film's middle, between faces whose own can differ by 2 eV. An insulator that is grown on a sheet may meet it quite differently, and its screening of the sheet's gap isn't included.", "A stack has a gap if r²SCAN gives it over 0.3 eV at its one k-point. The others are averaged in, and the mean is unsound if they are the majority.", "By our own rule, a cell is partly crystallised if its cations' strongest Bragg peak is over half a perfect crystal's. Glassy ones have 0.15 to 0.4 of it, and some lie between.", "The hybrid's gaps of these glasses can miss those of real films by about 2 eV either way. Silica's is 9.9 eV against a measured 8.9 (Afanas'ev and Stesmans, 2000).", "The quick quench leaves defects in some films, such as molecules of water, or silicon with under four anions."], "against_photoemission": "This very pair wasn't compared. In the check's TiO₂ on monolayer MoS₂, the barrier for holes is within 0.1 eV of one group's measured value. In the check's TiO₂ on multilayer MoS₂, the barrier for holes is 2.49 eV above one group's measured value. Those two groups' measurements conflict by about 2.5 eV, once the calculated change with thickness is allowed for. This design may miss by another amount.", "this_stack": {"electron_barrier_ev": 1.028, "hole_barrier_ev": 2.79, "r2scan_gap_at_one_k_point_ev": 1.569}, "mean_of_all_stacks": {"electron_barrier_ev": 1.023, "hole_barrier_ev": 2.79, "percent_with_a_gap": 100.0}, "partly_crystallised": false, "strongest_bragg_peak_of_the_cations": 0.152, "closest_pair_across_without_hydrogen": {"atoms": "S–O", "angstrom": 2.97}, "hydrogens_on_no_anion": 0, "oxygens_with_two_or_more_hydrogens": 1, "silicons_with_under_four_anions": 0, "quench_ps": 14.1, "structure_from_learned_potential": {"lattice_angstrom": [[11.0, 0.0, 0.0], [-5.5, 9.526, 0.0], [0.0, 0.0, 26.491]], "sites_fractional": [["Mo", 0.1653, 0.6721, 0.0459], ["S", 0.8327, 0.3397, 0.9868], ["S", 0.8327, 0.3396, 0.1041], ["Mo", 0.3317, 0.0056, 0.0453], ["S", 0.9995, 0.6726, 0.987], ["S", 0.9988, 0.6731, 0.1043], ["Mo", 0.1658, 0.1737, 0.0454], ["S", 0.8329, 0.8397, 0.9865], ["S", 0.8327, 0.8404, 0.1036], ["Mo", 0.3317, 0.506, 0.0454], ["S", 0.9997, 0.1738, 0.9867], ["S", 0.9991, 0.1736, 0.104], ["Mo", 0.4988, 0.839, 0.0454], ["S", 0.1657, 0.5066, 0.987], ["S", 0.1656, 0.5061, 0.1044], ["Mo", 0.4979, 0.3395, 0.0454], ["S", 0.166, 0.0069, 0.9867], ["S", 0.1658, 0.007, 0.104], ["Mo", 0.6656, 0.6729, 0.0453], ["S", 0.3318, 0.3398, 0.9867], ["S", 0.3316, 0.3402, 0.104], ["Mo", 0.833, 0.0067, 0.0452], ["S", 0.4986, 0.6725, 0.9867], ["S", 0.4989, 0.6728, 0.1041], ["Mo", 0.6659, 0.1729, 0.0454], ["S", 0.3309, 0.8379, 0.9872], ["S", 0.3325, 0.8397, 0.1043], ["Mo", 0.8326, 0.506, 0.0456], ["S", 0.4987, 0.1729, 0.9868], ["S", 0.4981, 0.1726, 0.1035], ["Mo", 0.9993, 0.8397, 0.0453], ["S", 0.6657, 0.506, 0.9868], ["S", 0.6653, 0.5063, 0.1041], ["Mo", 0.9994, 0.34, 0.0455], ["S", 0.6657, 0.0061, 0.9868], ["S", 0.666, 0.0065, 0.104], ["O", 0.0082, 0.8293, 0.8579], ["O", 0.1728, 0.6181, 0.7083], ["O", 0.9246, 0.3935, 0.7593], ["O", 0.4571, 0.3856, 0.5585], ["O", 0.5976, 0.5718, 0.2664], ["O", 0.6261, 0.1134, 0.4445], ["Ti", 0.6224, 0.1926, 0.2743], ["Ti", 0.7006, 0.8647, 0.6109], ["Ti", 0.3539, 0.9907, 0.3437], ["Ti", 0.9272, 0.7992, 0.6869], ["Ti", 0.4081, 0.6486, 0.4468], ["O", 0.9735, 0.8905, 0.7474], ["O", 0.865, 0.419, 0.6642], ["Si", 0.1855, 0.7503, 0.4197], ["O", 0.7352, 0.6499, 0.4683], ["O", 0.6871, 0.5431, 0.8184], ["Ti", 0.0594, 0.1127, 0.475], ["O", 0.6755, 0.3637, 0.447], ["O", 0.0894, 0.8211, 0.6612], ["O", 0.2273, 0.1037, 0.6347], ["O", 0.6536, 0.3667, 0.7413], ["Ti", 0.5069, 0.2001, 0.4477], ["O", 0.7409, 0.9959, 0.5634], ["Ti", 0.6903, 0.4261, 0.676], ["Ti", 0.7651, 0.1961, 0.7675], ["Ti", 0.7663, 0.9544, 0.8146], ["O", 0.9191, 0.462, 0.4923], ["Ti", 0.8399, 0.9322, 0.3565], ["Ti", 0.6169, 0.6661, 0.823], ["O", 0.7323, 0.5482, 0.373], ["O", 0.7786, 0.7857, 0.215], ["O", 0.6799, 0.793, 0.7729], ["O", 0.4517, 0.0338, 0.2848], ["Ti", 0.08, 0.8722, 0.7958], ["O", 0.1859, 0.0905, 0.7996], ["O", 0.0022, 0.5377, 0.5831], ["Si", 0.5943, 0.9663, 0.4159], ["O", 0.9799, 0.0702, 0.3208], ["O", 0.3921, 0.6171, 0.6341], ["Si", 0.9098, 0.5547, 0.5378], ["O", 0.9654, 0.5346, 0.3345], ["O", 0.1113, 0.1631, 0.4122], ["O", 0.7139, 0.8198, 0.3103], ["O", 0.0937, 0.4118, 0.6478], ["O", 0.8476, 0.6105, 0.7028], ["O", 0.7447, 0.4718, 0.5587], ["O", 0.3345, 0.5095, 0.7407], ["O", 0.6821, 0.2062, 0.5374], ["Si", 0.2628, 0.9691, 0.5055], ["O", 0.4706, 0.9823, 0.8874], ["O", 0.4871, 0.2611, 0.8184], ["O", 0.4159, 0.2989, 0.216], ["O", 0.89, 0.1931, 0.4962], ["O", 0.9581, 0.7145, 0.5248], ["O", 0.6897, 0.0703, 0.8196], ["Ti", 0.2465, 0.95, 0.6286], ["O", 0.3728, 0.5277, 0.5014], ["O", 0.9496, 0.0425, 0.8321], ["Si", 0.7988, 0.1563, 0.548], ["O", 0.2022, 0.2528, 0.5135], ["O", 0.8965, 0.941, 0.483], ["O", 0.8774, 0.7162, 0.2953], ["Si", 0.5205, 0.9559, 0.6925], ["O", 0.5869, 0.3205, 0.3016], ["O", 0.1589, 0.3429, 0.8091], ["O", 0.6486, 0.2293, 0.2073], ["Si", 0.6405, 0.3867, 0.8021], ["O", 0.6136, 0.6939, 0.5811], ["O", 0.129, 0.1934, 0.7147], ["Ti", 0.9416, 0.3617, 0.3368], ["O", 0.499, 0.5858, 0.408], ["O", 0.8858, 0.2526, 0.5952], ["Ti", 0.981, 0.5446, 0.7235], ["O", 0.8452, 0.8631, 0.6446], ["Ti", 0.9228, 0.7954, 0.4669], ["O", 0.0568, 0.6979, 0.772], ["Si", 0.2584, 0.217, 0.6792], ["O", 0.3284, 0.3372, 0.3175], ["O", 0.7436, 0.9917, 0.3948], ["O", 0.4292, 0.5436, 0.833], ["O", 0.6064, 0.5226, 0.6565], ["O", 0.4196, 0.1387, 0.3917], ["O", 0.792, 0.2322, 0.3014], ["O", 0.5304, 0.8334, 0.4555], ["O", 0.4019, 0.9693, 0.6597], ["O", 0.2536, 0.6258, 0.8098], ["O", 0.4107, 0.1227, 0.5097], ["O", 0.2756, 0.8665, 0.4645], ["Ti", 0.2643, 0.5038, 0.6773], ["O", 0.9016, 0.3163, 0.4027], ["Ti", 0.2607, 0.7462, 0.7625], ["Ti", 0.4767, 0.3864, 0.2777], ["O", 0.6903, 0.815, 0.8652], ["O", 0.7457, 0.3352, 0.8278], ["Ti", 0.8135, 0.2971, 0.4592], ["O", 0.0175, 0.6962, 0.4264], ["O", 0.2809, 0.9288, 0.7824], ["O", 0.2068, 0.816, 0.363], ["O", 0.9066, 0.8297, 0.3919], ["O", 0.608, 0.9078, 0.6574], ["O", 0.8771, 0.1231, 0.756], ["O", 0.481, 0.9392, 0.3733], ["O", 0.1345, 0.9862, 0.4834], ["O", 0.625, 0.1052, 0.7209], ["Ti", 0.4893, 0.5291, 0.6098], ["Si", 0.7412, 0.7201, 0.2719], ["Si", 0.2914, 0.5009, 0.7993], ["O", 0.589, 0.2792, 0.6282], ["O", 0.3662, 0.1979, 0.7173], ["Ti", 0.5921, 0.3008, 0.5624], ["Ti", 0.6196, 0.518, 0.4273], ["O", 0.2218, 0.0574, 0.3287], ["O", 0.4351, 0.837, 0.7355], ["Si", 0.9628, 0.4053, 0.6198], ["Ti", 0.1634, 0.1757, 0.3427], ["Ti", 0.9123, 0.6629, 0.3566], ["O", 0.4478, 0.3529, 0.4602], ["Ti", 0.3537, 0.1247, 0.7785], ["O", 0.3225, 0.3703, 0.653], ["O", 0.1049, 0.353, 0.3258], ["Si", 0.3631, 0.3758, 0.5068], ["O", 0.2418, 0.91, 0.5628], ["Ti", 0.0615, 0.1693, 0.7809], ["O", 0.2438, 0.6395, 0.4239], ["H", 0.1973, 0.4347, 0.3262], ["H", 0.3304, 0.2103, 0.2131], ["H", 0.5812, 0.2503, 0.1922], ["H", 0.8638, 0.8744, 0.2125], ["H", 0.8421, 0.4103, 0.8303], ["H", 0.972, 0.887, 0.8714], ["H", 0.4703, 0.8954, 0.8922], ["H", 0.5534, 0.0369, 0.8668]]}, "structure_after_r2scan": {"lattice_angstrom": [[11.0, 0.0, 0.0], [-5.5, 9.526, 0.0], [0.0, 0.0, 26.491]], "sites_fractional": [["Mo", 0.1762, 0.6922, 0.0282], ["S", 0.8428, 0.3597, 0.9687], ["S", 0.8425, 0.3588, 0.0868], ["Mo", 0.3433, 0.0266, 0.0276], ["S", 0.0097, 0.692, 0.9697], ["S", 0.0094, 0.692, 0.0873], ["Mo", 0.1762, 0.1927, 0.0276], ["S", 0.8452, 0.8597, 0.9696], ["S", 0.8433, 0.8598, 0.0871], ["Mo", 0.3426, 0.5259, 0.0281], ["S", 0.0094, 0.1927, 0.9687], ["S", 0.0097, 0.1929, 0.0867], ["Mo", 0.51, 0.8594, 0.0279], ["S", 0.1764, 0.5261, 0.969], ["S", 0.1757, 0.5254, 0.0871], ["Mo", 0.5095, 0.3597, 0.0278], ["S", 0.1761, 0.0258, 0.9688], ["S", 0.1775, 0.0271, 0.0869], ["Mo", 0.6766, 0.693, 0.0281], ["S", 0.3428, 0.3597, 0.9687], ["S", 0.3425, 0.3589, 0.0868], ["Mo", 0.8432, 0.0262, 0.0279], ["S", 0.5088, 0.692, 0.9694], ["S", 0.5098, 0.6929, 0.087], ["Mo", 0.6761, 0.1927, 0.0277], ["S", 0.3428, 0.8587, 0.969], ["S", 0.3434, 0.86, 0.0868], ["Mo", 0.8426, 0.5259, 0.0281], ["S", 0.5098, 0.1938, 0.9688], ["S", 0.5096, 0.193, 0.0866], ["Mo", 0.0105, 0.8594, 0.0285], ["S", 0.6764, 0.5266, 0.9688], ["S", 0.6759, 0.526, 0.087], ["Mo", 0.0094, 0.3594, 0.0278], ["S", 0.6762, 0.0258, 0.9687], ["S", 0.6764, 0.0264, 0.0868], ["O", 0.0038, 0.8094, 0.8627], ["O", 0.162, 0.5961, 0.7143], ["O", 0.9189, 0.3751, 0.7665], ["O", 0.4507, 0.3812, 0.5646], ["O", 0.5934, 0.5765, 0.2725], ["O", 0.6251, 0.1106, 0.4505], ["Ti", 0.6154, 0.1925, 0.2738], ["Ti", 0.7026, 0.8573, 0.6169], ["Ti", 0.359, 0.9919, 0.3477], ["Ti", 0.9337, 0.7902, 0.6885], ["Ti", 0.4084, 0.6463, 0.4509], ["O", 0.9708, 0.8784, 0.7497], ["O", 0.8593, 0.3994, 0.6703], ["Si", 0.1876, 0.7502, 0.424], ["O", 0.7339, 0.6458, 0.4733], ["O", 0.6944, 0.5475, 0.8214], ["Ti", 0.0589, 0.1081, 0.4788], ["O", 0.6765, 0.3612, 0.4521], ["O", 0.098, 0.8077, 0.6665], ["O", 0.2307, 0.0905, 0.6458], ["O", 0.6531, 0.3658, 0.7458], ["Ti", 0.5078, 0.1981, 0.4523], ["O", 0.7289, 0.985, 0.5689], ["Ti", 0.689, 0.419, 0.6802], ["Ti", 0.7679, 0.1851, 0.7749], ["Ti", 0.7669, 0.9483, 0.8247], ["O", 0.9182, 0.4554, 0.4983], ["Ti", 0.8425, 0.9318, 0.3624], ["Ti", 0.6136, 0.6608, 0.8294], ["O", 0.73, 0.5435, 0.3775], ["O", 0.7746, 0.7937, 0.2216], ["O", 0.6755, 0.793, 0.781], ["O", 0.4495, 0.032, 0.2876], ["Ti", 0.0687, 0.8514, 0.7995], ["O", 0.1831, 0.0712, 0.8103], ["O", 0.9963, 0.5264, 0.5901], ["Si", 0.5978, 0.9664, 0.4204], ["O", 0.9789, 0.0627, 0.323], ["O", 0.3812, 0.5955, 0.6428], ["Si", 0.9074, 0.5466, 0.5439], ["O", 0.9654, 0.5366, 0.3378], ["O", 0.1055, 0.1563, 0.4153], ["O", 0.7099, 0.8194, 0.3184], ["O", 0.0905, 0.394, 0.6524], ["O", 0.8517, 0.6016, 0.7032], ["O", 0.741, 0.4659, 0.5644], ["O", 0.326, 0.497, 0.7502], ["O", 0.6765, 0.1993, 0.5438], ["Si", 0.2638, 0.9671, 0.5105], ["O", 0.4506, 0.0315, 0.8569], ["O", 0.4767, 0.2788, 0.8218], ["O", 0.418, 0.3164, 0.2127], ["O", 0.8816, 0.1837, 0.5004], ["O", 0.9569, 0.7068, 0.5302], ["O", 0.6967, 0.0696, 0.8308], ["Ti", 0.253, 0.9404, 0.6344], ["O", 0.3722, 0.5269, 0.5061], ["O", 0.9502, 0.0256, 0.8412], ["Si", 0.7916, 0.1461, 0.5525], ["O", 0.2003, 0.2508, 0.5171], ["O", 0.8971, 0.9364, 0.4886], ["O", 0.873, 0.718, 0.3008], ["Si", 0.5209, 0.9409, 0.6999], ["O", 0.5757, 0.3191, 0.2999], ["O", 0.1568, 0.33, 0.8206], ["O", 0.6357, 0.223, 0.2066], ["Si", 0.6359, 0.3873, 0.8062], ["O", 0.6052, 0.6858, 0.5885], ["O", 0.1372, 0.1843, 0.7264], ["Ti", 0.9348, 0.3617, 0.3393], ["O", 0.4968, 0.5804, 0.4122], ["O", 0.8832, 0.2404, 0.5993], ["Ti", 0.9732, 0.5262, 0.7296], ["O", 0.8543, 0.8557, 0.6453], ["Ti", 0.9224, 0.7902, 0.4723], ["O", 0.0421, 0.6744, 0.7772], ["Si", 0.2667, 0.1998, 0.6922], ["O", 0.319, 0.3345, 0.3165], ["O", 0.7504, 0.9967, 0.4011], ["O", 0.4267, 0.5395, 0.8418], ["O", 0.6103, 0.5226, 0.6634], ["O", 0.4276, 0.1443, 0.3948], ["O", 0.7843, 0.2355, 0.3035], ["O", 0.5326, 0.8315, 0.459], ["O", 0.4108, 0.9577, 0.6632], ["O", 0.2427, 0.6123, 0.818], ["O", 0.4099, 0.1216, 0.5148], ["O", 0.2784, 0.8666, 0.469], ["Ti", 0.2561, 0.4765, 0.6857], ["O", 0.8987, 0.3147, 0.4058], ["Ti", 0.2511, 0.7264, 0.7675], ["Ti", 0.4692, 0.3893, 0.2767], ["O", 0.6888, 0.805, 0.873], ["O", 0.7269, 0.3201, 0.8326], ["Ti", 0.8136, 0.294, 0.4631], ["O", 0.0194, 0.6954, 0.4309], ["O", 0.26, 0.9011, 0.7848], ["O", 0.2118, 0.8177, 0.3677], ["O", 0.9069, 0.8269, 0.3978], ["O", 0.6134, 0.892, 0.6673], ["O", 0.8794, 0.1105, 0.7655], ["O", 0.4875, 0.9433, 0.377], ["O", 0.1354, 0.9834, 0.4882], ["O", 0.6237, 0.0893, 0.7296], ["Ti", 0.4867, 0.5194, 0.6179], ["Si", 0.7371, 0.724, 0.2776], ["Si", 0.2855, 0.49, 0.8092], ["O", 0.5813, 0.2725, 0.6332], ["O", 0.3645, 0.1671, 0.7307], ["Ti", 0.5874, 0.2944, 0.5672], ["Ti", 0.6187, 0.5152, 0.4319], ["O", 0.223, 0.0569, 0.3352], ["O", 0.4271, 0.8205, 0.7415], ["Si", 0.9592, 0.3915, 0.6254], ["Ti", 0.1603, 0.1722, 0.3452], ["Ti", 0.9091, 0.6615, 0.361], ["O", 0.4503, 0.3521, 0.4667], ["Ti", 0.3543, 0.105, 0.7952], ["O", 0.3318, 0.3545, 0.6661], ["O", 0.0941, 0.3477, 0.3275], ["Si", 0.3616, 0.3749, 0.5119], ["O", 0.2422, 0.9065, 0.5676], ["Ti", 0.0639, 0.1563, 0.7917], ["O", 0.245, 0.6388, 0.428], ["H", 0.1873, 0.4272, 0.3229], ["H", 0.3249, 0.2685, 0.1988], ["H", 0.5693, 0.2437, 0.1902], ["H", 0.8605, 0.8817, 0.2183], ["H", 0.8154, 0.3834, 0.8485], ["H", 0.9693, 0.8655, 0.8791], ["H", 0.4133, 0.9411, 0.8742], ["H", 0.5509, 0.0613, 0.8518]]}, "definitions": "The barrier for holes is the channel's valence edge less the insulator's, and that for electrons is the insulator's conduction edge less the channel's. By our own rule, the glass's valence edge passes over one filled level for every 20 anions, which in oxides usually puts it 0.2 to 0.7 eV under the highest, and with nitrogen can put it further. Its conduction edge passes over up to as many empty levels that are spread over fewer than ten atoms.", "run_times": ["r²SCAN and HSE06 on the channel in our DFT code, 2 runs (3 to 12 atoms): 8 to 30 s each on 16 vCPUs (AMD EPYC, Intel Xeon).", "melt, quench and vibrations of the glass with PET-MAD, 6 runs (108 atoms): 1,566 to 6,342 s each on 4 vCPUs (AMD EPYC, Intel Xeon).", "r²SCAN relaxation of the glass in our DFT code, 6 runs (108 atoms): 240 to 844 s each on 16 vCPUs (AMD EPYC, Intel Xeon).", "levels of the glass in our DFT code, once with HSE06 and twice with dielectric-dependent PBE0, 6 runs (108 atoms): 323 to 597 s each on 16 vCPUs (AMD EPYC, Intel Xeon).", "melt and quench of the film with PET-MAD, 16 runs (132 atoms): 2,001 to 2,601 s each on 4 vCPUs (AMD EPYC).", "relaxation of the sheet on the film with PET-MAD and D3, 16 runs (168 atoms): 571 to 911 s each on 4 vCPUs (AMD EPYC).", "r²SCAN+rVV10 relaxation of the stack in our DFT code, 16 runs (168 atoms): 74 to 304 s each on 16 vCPUs (AMD EPYC, Intel Xeon)."]}